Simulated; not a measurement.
{"formula": "LiBa3Ir2O9", "space_group": "P6_3/mmc", "property": "refractive index and optical absorption", "method": {"name": "r²SCAN by independent particles, moved to HSE06's gap, without excitons, local fields, phonons or spin–orbit coupling", "program": "The DFT code (and the DFT code for the ground state's spin–orbit coupling)", "known_error": "In our test on PbTe, whose gap spin–orbit coupling nearly closes, this method falsely made it a solar cell of 28% efficiency."}, "notes": ["Spin–orbit coupling, which is left out, may change the gap and this spectrum.", "The onsets share the error of HSE06's gap. In our one test on a magnet of a 4d or 5d metal HSE06's gap was about 2 eV wider than the measured one, and in 44 magnetic insulators of 3d metals it missed by 0.7 eV on average.", "The remaining notes are on the crystal's structure and ground state.", "With spin–orbit coupling a gap in r²SCAN is usually too narrow, so it needn't be nearer the real one than the gap without.", "The magnetic orders were compared without spin–orbit coupling, which is strong on Ir, and can change which is lowest.", "r²SCAN can choose the wrong magnetic order, or give one to a crystal that really has none."], "caution": "Some of these results are doubtful; see the notes after them.", "structure": {"cell": {"a": 5.795, "c": 14.269}, "sites": [["Li", "2a", 0, 0, 0], ["Ba", "2b", 0, 0, 0.25], ["Ba", "4f", "1/3", "2/3", 0.086], ["Ir", "4f", "1/3", "2/3", 0.6533], ["O", "6h", 0.5168, 0.0336, 0.25], ["O", "12k", 0.1735, 0.347, 0.5837]], "relaxed_in": "r²SCAN", "starting_structure": "a measured one from the Crystallography Open Database"}, "values": {"refractive_index_at_long_wavelengths": 3.58, "electronic_permittivity": 13.5, "refractive_index_at_589_nm": 1.76, "refractive_index_at_589_nm_by_polarisation": {"across c": 2.67, "along c": 0.0}, "birefringence_at_long_wavelengths": 2.017, "birefringence_at_589_nm": 3.081, "abbe_number": null, "onset_of_direct_absorption_at_1_per_μm_eV": 0.5, "onset_above_band_gap_eV": 0.19, "onset_of_direct_absorption_at_10_per_μm_eV": 0.59, "direct_absorption_at_589_nm_per_μm": 2.9, "efficiency_of_an_ideal_solar_cell_0.5_μm_thick_by_direct_absorption_percent": 5.2}, "ground_state": {"method": "r²SCAN", "program": "The DFT code, and the DFT code for spin–orbit coupling, in r²SCAN's locally collinear form", "energy_above_hull_meV_per_atom": 0, "magnetic_order": "antiferromagnetic", "kind_of_order_is_decided_in_this_method": false}, "notes_on_the_results": {"notes": ["Spin–orbit coupling takes much of r²SCAN's gap, so this spectrum, which lacks it, may be far from the real one.", "Every transition is moved up by 0.28 eV, which makes the least direct gap 0.50 eV, as in HSE06. The band gap in HSE06 is 0.31 eV, and without phonons nothing is absorbed between the two.", "The transition across r²SCAN's least direct gap is forbidden or nearly so: its Kane energy 2|p|²/m is under 0.01 eV. No transition at that point up to 3.0 eV higher has a mean Kane energy of 1 eV. But absorption is strong just above that gap, so the transition across the least direct gap doesn't describe the edge.", "Some polarisation reaches 1 per μm at 0.50 eV, and at 0.61 eV all of them do, a spread of 0.12 eV. By axis, it is first reached at 0.52 eV across c and 0.50 eV along c.", "Up to 7 eV, the mean ε₂, smoothed by 0.1 eV, has 5 peaks, of which the lowest in energy and the most prominent are 22 at 0.6 eV, 9.2 at 1.6 eV, 4.2 at 2.8 eV and 5.8 at 6.8 eV.", "Light of 589 nm lies above the direct gap, so the index there is the real part of a complex one, which we haven't tested and which can change fast with the wavelength. The mean index rises by 1.1228 from 656 to 486 nm, for an Abbe number of 0.7, which doesn't count, since the crystal absorbs at or near those wavelengths.", "The mean indices, the absorption, its onsets and the efficiency are from n and k averaged over the three principal polarisations, whose permittivities are the eigenvalues of the complex tensor. The electronic permittivity is the mean of those eigenvalues in the static limit, and so needn't be the mean index squared. At 589 nm the three polarisations have indices of 0.00, 2.20 and 3.08, and coefficients 4πk/λ of 17, 0.01 and 8.8 per μm. The calculated state has less symmetry than the space group, so the principal polarisations aren't those that the space group singles out, and this spectrum is that of one domain. A figure across c is from ε averaged over that plane. The onsets that are given for single polarisations are for linear ones, which needn't be these. Where the polarisations differ much, a real film or powder can be far from their mean, depending on its grains' size and orientation. For the first polarisation, ε₁ is negative, with next to no ε₂, so no transition absorbs that light and it is reflected. The index, which is the real part of a complex one, is then nearly zero. The coefficient only says how fast the light dies away inside the crystal, and counts as zero in the mean. Strong transitions at lower photon energies push at least one polarisation's ε₁ near or below zero there. Local fields and those transitions' lifetimes would move and weaken that resonance, so the values at this wavelength are only rough.", "Sunlight (AM1.5G) offers 68.8 mA/cm² above the band gap of 0.31 eV, of which a film 500 nm thick on a mirror, with no reflection at its front, absorbs 63.6 by direct transitions. With only the radiative loss of a perfect absorber with that gap, a film's efficiency would be 5.2%. That is as uncertain as the absorption near the edge.", "At photon energies where a polarisation has a negative ε₁ and an ε₂ under 0.05, it reflects light and hardly absorbs it, so its k counts as zero in the absorption, the onsets and the efficiency.", "The shift exceeds the gap that it corrects, so the strength of the absorption near the edge is uncertain. Where that absorption is strong, the index is uncertain too, even at long wavelengths. In a magnet one shift for all transitions is crude, and those within an ion's own shell, which colour many such crystals, are missing. Its magnetic order, with its orbitals, has less symmetry than the given structure, and so adds to any difference between polarisations. Domains, or warmth, would average that part out. If p, d or f levels of Ir form a band edge, spin–orbit coupling mixes them, which can brighten a weak or forbidden transition, though not one that parity forbids, and can shrink the spread between polarisations.", "The order of its spins splits polarisations that the given structure makes alike, so the spread of the onsets is unsure, and the birefringence may owe something to that order.", "HSE06 can hold up moments and open a false gap in a compound of a 4d or 5d metal that is really a metal, as many ruthenates and molybdates are.", "The remaining notes are on the crystal's structure and ground state.", "The magnetic order is undecided, since the states that were compared may fill their orbitals differently.", "In its magnetic order, a distortion strains the crystal by up to 0.5% and shifts atoms by up to 0.07 Å, which is averaged out in the structure that is given.", "Without a U, the gap in r²SCAN of a compound with moments on an open d shell can be several times too narrow.", "The two runs' gaps are none with the coupling and 0.10 eV without it, where one under 0.05 eV counts as none.", "With spin–orbit coupling, Ir's spin density can point many ways within each atom, and r²SCAN has no unique form for that. The run with it takes the locally collinear form, which follows the spin's direction at each point. The gap and Ir's spin can depend strongly on that choice, and on the code. The projected form, which is the DFT code's default and takes only the spin along one axis, tends to give narrower gaps, and the multicollinear form wider ones. None is known to be the most accurate."]}, "run_times": {"this_property": ["HSE06 single point with band energies, 3 runs (60 atoms, 8 k-points, spin-polarised): from 80 s (bands at 5 k-points) to 96 s (bands at 4 k-points) on 32 vCPUs (AMD EPYC), summing to 4.4 min.", "PBEsol+U single point, 6 runs (60 atoms, 4 k-points, spin-polarised): 20 to 31 s each on 4 vCPUs (AMD EPYC), summing to 2.6 min.", "PBEsol+U search for the lowest filling of the orbitals (60 atoms, 4 k-points, spin-polarised, light settings): 3.5 min on 16 vCPUs (AMD EPYC).", "r²SCAN single point with independent-particle optics (60 atoms, 48 k-points, 24-point k-mesh for the optics, 519 bands, k·p interpolation between the k-points, spin-polarised): 3.3 min on 16 vCPUs (AMD EPYC).", "r²SCAN single point with independent-particle optics (60 atoms, 48 k-points, 1 k-point for the optics, 168 empty bands, spin-polarised): 2.9 min on 16 vCPUs (AMD EPYC).", "Together these used 5.1 vCPU-hours."]}}